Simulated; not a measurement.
{"formula": "CrTi4Te8", "space_group": "C2/m", "property": "Bader charges", "method": {"name": "r²SCAN+rVV10, with Bader's analysis of the density", "program": "our DFT code", "known_error": "In our tests on over 100 crystals, our DFT code's and VASP's mean charges of an element differed by 0.01 e in the median, and by about 0.3 e at most, in perchlorates, where our DFT code's match a calculation with all the electrons."}, "notes": ["A Bader charge is not an oxidation state: in a salt it's usually smaller, and in an alloy it also counts how the atoms share the space.", "Our own script averages the atoms' charges, and gives any maximum of the density on a bond between two like atoms of a non-metal or metalloid to those atoms.", "Electrons between the atoms, as in an electride, count as an atom's unless the density has a maximum there.", "The values leave out spin–orbit coupling.", "The remaining notes are on the crystal's structure and ground state.", "r²SCAN+rVV10 can give a metal moments that are too large, or that the real one lacks, and can choose the wrong order."], "caution": "The crystal's structure or ground state is in some doubt; see the notes after the results.", "structure": {"cell": {"a": 12.963, "b": 7.796, "c": 9.203, "beta": 133.52}, "sites": [["Cr", "2a", 0, 0, 0], ["Ti", "4h", 0, 0.2816, 0.5], ["Ti", "4i", 0.2589, 0, 0.0111], ["Te", "4i", 0.0318, 0, 0.3338], ["Te", "4i", 0.449, 0, 0.6748], ["Te", "8j", 0.2077, 0.25, 0.1735]], "relaxed_in": "r²SCAN+rVV10", "starting_structure": "a calculated one from the Materials Project"}, "values": {"mean_charges_e": {"Cr": 0.94, "Ti": 1.45, "Te": -0.84}, "mean_basin_volumes_Å3": {"Cr": 12.8, "Ti": 11.3, "Te": 34.9}}, "ground_state": {"method": "r²SCAN+rVV10", "program": "our DFT code", "energy_above_hull_meV_per_atom": 4, "magnetic_order": "ferromagnetic", "kind_of_order_is_decided_in_this_method": false}, "notes_on_the_results": {"notes": ["The remaining notes are on the crystal's structure and ground state.", "The magnetic order is undecided, since the lowest states are too close to rank with confidence."]}, "run_times": {"this_property": ["Our DFT code, r²SCAN+rVV10 single point with Bader charges (13 atoms, 256 k-points, spin-polarised): 85 s on 16 vCPUs (AMD EPYC)."]}}